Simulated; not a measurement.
{"formula": "NiCuZn6", "space_group": "I4/mmm", "property": "plasma frequency and Fermi velocity", "method": {"name": "r²SCAN", "program": "The DFT code and BoltzTraP2 26.3.1", "known_error": "In our tests on 28 metals, its plasma frequencies missed the measured ones by 13% in the median and were mostly too high, most of all in the magnets Fe and FeSn, at 1.7 and 2.6 times the measured."}, "notes": ["BoltzTraP2 interpolated the bands from 180 irreducible k-points. The sums over the Fermi surface are at 300 K, without spin–orbit coupling. The plasma frequency is Drude's, unscreened. All electrons are taken to have one mean free path λ, which isn't calculated. Correlations that make electrons heavier are left out."], "structure": {"cell": {"a": 4.16, "c": 12.006}, "sites": [["Ni", "2a", 0, 0, 0], ["Cu", "2b", 0, 0, 0.5], ["Zn", "4e", 0, 0, 0.2448], ["Zn", "8g", 0, 0.5, 0.1153]], "relaxed_in": "r²SCAN", "starting_structure": "a calculated one from the Alexandria database"}, "values": {"plasma_frequency_eV": 7.64, "rms_fermi_velocity_1e5_m_per_s": 11.6, "resistivity_times_mean_free_path_1e-16_ohm_m2": 10.0, "lowest_plasma_frequency_eV": 6.48, "highest_plasma_frequency_eV": 8.16, "resistivity_times_mean_free_path_along_best_axis_1e-16_ohm_m2": 8.7, "resistivity_times_mean_free_path_along_worst_axis_1e-16_ohm_m2": 14.5}, "ground_state": {"method": "r²SCAN", "program": "dft", "energy_above_hull_meV_per_atom": 69, "magnetic_order": "none"}, "notes_on_the_results": {"notes": ["The plasma frequency is 8.16 eV in the ab plane and 6.48 along c, with a root mean square of 7.64. On their own k-mesh, these sums have 0.22 states per eV and atom at the Fermi level.", "The resistivity times λ is 8.70 × 10⁻¹⁶ Ω m² in the ab plane and 14.5 along c, with a harmonic mean of 10.0."]}, "run_times": {"this_property": ["r²SCAN single point with band energies, 2 runs (8 atoms, 512 k-points): 14 s (bands at 87 k-points) and 20 s (bands at 180 k-points) on 4 vCPUs (AMD EPYC).", "r²SCAN single point with band energies (8 atoms, 512 k-points, bands at 320 k-points): 10 s on 16 vCPUs (AMD EPYC).", "BoltzTraP2, band interpolation and Boltzmann transport, 2 runs (8 atoms, 4 bands): 9 s (180 irreducible k-points) and 10 s (87 irreducible k-points) on 4 vCPUs (Intel Xeon).", "Together these used 6.2 vCPU-minutes."]}}